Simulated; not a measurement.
{"formula": "TiPd6Au2", "space_group": "Fmmm", "property": "optical response and colour of a metal", "method": {"name": "r²SCAN", "program": "dft", "known_error": "In our tests on 21 metals, its reflectance near 633 nm missed the measured one by 4 percentage points in the median, but by 19 to 28 in copper, TiN and AuAl₂, and in an earlier test by 38 in VN."}, "notes": ["The spectrum is that of independent particles, without local fields or spin–orbit coupling. The free electrons' damping isn't calculated, but taken as 0.1 eV. The transitions between bands are smeared by 0.1 eV, and their lifetimes, which would smooth peaks and dips, are left out.", "A reflectance is a flat surface's at normal incidence, and the colour is that of its mirror reflection in daylight. They and ε are means over polarisations. The film is free-standing and has that mean ε, and the sunlight is AM1.5G. The sphere is far smaller than the wavelength, and a value for a range is a mean over photon energy.", "r²SCAN puts the filled d bands of Au too high, so any transitions from them begin too low, in a true metal by some tenths of an eV.", "The lowest plasmon is taken as the first energy at which ε₁ rises through zero with an ε₂ under 2, or under 5 if that zero is sharp."], "caution": "The crystal's structure or ground state is in some doubt; see the notes after the results.", "structure": {"cell": {"a": 4.034, "b": 11.489, "c": 11.972}, "sites": [["Ti", "4a", 0, 0, 0], ["Pd", "8h", 0, 0.3376, 0], ["Pd", "16m", 0, 0.1661, 0.1615], ["Au", "8i", 0, 0, 0.3345]], "relaxed_in": "r²SCAN", "starting_structure": "a calculated one from the Alexandria database"}, "values": {"unscreened_plasma_energy_of_free_electrons_eV": 4.88, "least_unscreened_plasma_energy_over_polarisations_eV": 4.34, "polarisation_of_plasmon_and_onset": "along c", "lowest_plasmon_eV": null, "interband_onset_eV": null, "reflectance_percent": {"450 nm": 64, "550 nm": 63, "633 nm": 63, "650 nm": 63}, "permittivity_at_633_nm": {"ε1": -4.5, "ε2": 30}, "interband_ε2": {"0.5 eV": 54, "0.75 eV": 35, "1 eV": 37, "1.25 eV": 39, "1.5 eV": 39, "2 eV": 29, "3 eV": 15, "5 eV": 5.0}, "plasmonic_quality_−ε1/ε2_at_633_nm": 0.15, "colour_CIELAB": {"L*": 84, "a*": -1, "b*": -1, "C*": 1}, "sunlight_absorbed_by_an_opaque_piece_percent": 35, "daylight_through_a_10_nm_film_percent": 15, "width_of_hyperbolic_range_eV": 0.0, "absorption_of_a_small_sphere_in_water_um2_per_um3": {"400 to 700 nm": 12, "700 to 1350 nm": 3.7}, "mean_interband_ε2_from_800_to_2500_nm": 39}, "ground_state": {"method": "r²SCAN", "program": "dft", "energy_above_hull_meV_per_atom": 11, "magnetic_order": "none"}, "notes_on_the_results": {"notes": ["The free electrons' plasma energy is 4.88 eV (4.3 along a, 5.1 along b and 5.2 along c). The plasmon is given for light polarised along c, where the crystal conducts best. That polarisation's ε₁ first rises through zero at 1.03 eV, but with an ε₂ of 35 that is too damped to count as a plasmon. That polarisation has no plasmon up to 24 eV.", "For light polarised along c, the ε₂ of the transitions between bands is already over 1 at 0.3 eV, the lowest energy that is looked at, so no onset is given.", "The absorption of a small sphere of it in water has no strong, clear peak between 0.5 and 5 eV, but rises to 101 μm² per μm³ by 5 eV. The sphere's plasmon needs ε₁ near −3.5 and a small ε₂.", "From 1.32 eV to 1.63 eV, ε₁ is negative for one polarisation and positive for another, and that is the widest of several such stretches. But to count as hyperbolic it has to be larger in size than ε₂ in both, and no such range is 0.05 eV wide. Within that stretch it comes nearest at 1.50 eV, where ε is −2.1 + 42i along a, 5.0 + 39i along b and −4.8 + 37i along c.", "The remaining notes are on the crystal's structure and ground state.", "Another structure of this formula, one built by analogy with a form of ZrPd₆Au₂, in space group P4_2/mnm, lies 11 meV per atom below the crystal."]}, "run_times": {"this_property": ["r²SCAN single point with independent-particle optics (9 atoms, 648 k-points, 159 bands, k·p interpolation between the k-points): 3.4 min on 4 vCPUs (Intel Xeon)."]}}